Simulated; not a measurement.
{"series": "Ions by the loss of Me from AlMe2X, in the gas", "what_changes": "the ligand X", "about": "These values are gathered from the members' own records, and the series may have further members that aren't given here. A pair of members is compared in the methods that have both. The methods disagree on it if two put it in opposite orders, each by more than any stated margin, and it's otherwise too close to tell if one is within that margin. Signs are counted likewise. A percentage is null where the mean size is within the margin. Agreement between methods doesn't show that they're right.", "quantities": [{"quantity": "the threshold at 0 K of dissociative attachment, with the electron on what is lost, in eV", "methods_and_checks": ["A threshold is the least energy that an electron has to bring for the parts at rest, with no barrier or resonance calculated, and a negative one means that the step gives out energy. Single points in PySCF, in a triple-zeta basis with diffuse functions (quadruple zeta for CCSD(T)), on ωB97X-D3(BJ) structures, with a shared spin–orbit shift and, unless the value is vertical, zero-point energy. A member may never have been made. Each ion has the lowest form that any start reached. Other isomers weren't searched for, and may lie lower. Thresholds of attachment aren't checked against measurements."], "members": [{"member": "e⁻ + AlCpMe2 → AlCpMe + CH3⁻ (X = Cp)", "ωB97M-V": 3.34, "PBE0-D3(BJ)": 3.23, "r²SCAN-D4": 3.15, "B2GP-PLYP-D3(BJ)": 3.28, "CCSD(T)": 3.24}, {"member": "e⁻ + Al(MeCp)Me2 → Al(MeCp)Me + CH3⁻ (X = MeCp, methylcyclopentadienyl)", "ωB97M-V": 3.34, "PBE0-D3(BJ)": 3.23, "r²SCAN-D4": 3.15, "B2GP-PLYP-D3(BJ)": 3.28, "CCSD(T)": 3.24}, {"member": "e⁻ + Al(EtCp)Me2 → Al(EtCp)Me + CH3⁻ (X = EtCp, ethylcyclopentadienyl)", "ωB97M-V": 3.35, "PBE0-D3(BJ)": 3.24, "r²SCAN-D4": 3.15, "B2GP-PLYP-D3(BJ)": 3.28, "CCSD(T)": 3.24}, {"member": "e⁻ + Al(C5Me5)Me2 → Al(C5Me5)Me + CH3⁻ (X = C5Me5, pentamethylcyclopentadienyl)", "ωB97M-V": 3.33, "PBE0-D3(BJ)": 3.21, "r²SCAN-D4": 3.13, "B2GP-PLYP-D3(BJ)": 3.27}, {"member": "e⁻ + Al(allyl)Me2 → Al(allyl)Me + CH3⁻ (X = allyl, allyl)", "ωB97M-V": 3.46, "PBE0-D3(BJ)": 3.28, "r²SCAN-D4": 3.15, "B2GP-PLYP-D3(BJ)": 3.41, "CCSD(T)": 3.37}, {"member": "e⁻ + AlHMe2 → AlHMe + CH3⁻ (X = H)", "ωB97M-V": 3.57, "PBE0-D3(BJ)": 3.45, "r²SCAN-D4": 3.38, "B2GP-PLYP-D3(BJ)": 3.5, "CCSD(T)": 3.47}, {"member": "e⁻ + AlMe3 → AlMe2 + CH3⁻ (X = Me)", "ωB97M-V": 3.58, "PBE0-D3(BJ)": 3.45, "r²SCAN-D4": 3.38, "B2GP-PLYP-D3(BJ)": 3.49, "CCSD(T)": 3.49}, {"member": "e⁻ + AlMe2Et → AlMeEt + CH3⁻ (X = Et)", "ωB97M-V": 3.56, "PBE0-D3(BJ)": 3.44, "r²SCAN-D4": 3.37, "B2GP-PLYP-D3(BJ)": 3.48, "CCSD(T)": 3.47}, {"member": "e⁻ + AlMe2(nPr) → AlMe(nPr) + CH3⁻ (X = nPr, propyl)", "ωB97M-V": 3.6, "PBE0-D3(BJ)": 3.46, "r²SCAN-D4": 3.39, "B2GP-PLYP-D3(BJ)": 3.51, "CCSD(T)": 3.5}, {"member": "e⁻ + AlMe2(iPr) → AlMe(iPr) + CH3⁻ (X = iPr, isopropyl)", "ωB97M-V": 3.57, "PBE0-D3(BJ)": 3.44, "r²SCAN-D4": 3.37, "B2GP-PLYP-D3(BJ)": 3.48, "CCSD(T)": 3.47}, {"member": "e⁻ + AlMe2(nBu) → AlMe(nBu) + CH3⁻ (X = nBu, butyl)", "ωB97M-V": 3.62, "PBE0-D3(BJ)": 3.47, "r²SCAN-D4": 3.39, "B2GP-PLYP-D3(BJ)": 3.52, "CCSD(T)": 3.5}, {"member": "e⁻ + AlMe2(iBu) → AlMe(iBu) + CH3⁻ (X = iBu, isobutyl)", "ωB97M-V": 3.59, "PBE0-D3(BJ)": 3.44, "r²SCAN-D4": 3.37, "B2GP-PLYP-D3(BJ)": 3.5, "CCSD(T)": 3.49}, {"member": "e⁻ + AlMe2(tBu) → AlMe(tBu) + CH3⁻ (X = tBu, tert-butyl)", "ωB97M-V": 3.56, "PBE0-D3(BJ)": 3.43, "r²SCAN-D4": 3.36, "B2GP-PLYP-D3(BJ)": 3.48, "CCSD(T)": 3.45}, {"member": "e⁻ + AlMe2(CH2tBu) → AlMe(CH2tBu) + CH3⁻ (X = CH2tBu, neopentyl)", "ωB97M-V": 3.58, "PBE0-D3(BJ)": 3.42, "r²SCAN-D4": 3.36, "B2GP-PLYP-D3(BJ)": 3.48, "CCSD(T)": 3.47}, {"member": "e⁻ + AlMe2(CH2SiMe3) → AlMe(CH2SiMe3) + CH3⁻ (X = CH2SiMe3, trimethylsilylmethyl)", "ωB97M-V": 3.6, "PBE0-D3(BJ)": 3.47, "r²SCAN-D4": 3.4, "B2GP-PLYP-D3(BJ)": 3.5, "CCSD(T)": 3.48}, {"member": "e⁻ + AlMe2(CH2Ph) → AlMe(CH2Ph) + CH3⁻ (X = CH2Ph, benzyl)", "ωB97M-V": 3.59, "PBE0-D3(BJ)": 3.46, "r²SCAN-D4": 3.39, "B2GP-PLYP-D3(BJ)": 3.5, "CCSD(T)": 3.49}, {"member": "e⁻ + AlMe2(CF3) → AlMe(CF3) + CH3⁻ (X = CF3, trifluoromethyl)", "ωB97M-V": 3.61, "PBE0-D3(BJ)": 3.49, "r²SCAN-D4": 3.42, "B2GP-PLYP-D3(BJ)": 3.54, "CCSD(T)": 3.53}, {"member": "e⁻ + AlMe2(vinyl) → AlMe(vinyl) + CH3⁻ (X = vinyl, vinyl)", "ωB97M-V": 3.61, "PBE0-D3(BJ)": 3.48, "r²SCAN-D4": 3.41, "B2GP-PLYP-D3(BJ)": 3.52, "CCSD(T)": 3.51}, {"member": "e⁻ + AlMe2Ph → AlMePh + CH3⁻ (X = Ph)", "ωB97M-V": 3.64, "PBE0-D3(BJ)": 3.5, "r²SCAN-D4": 3.43, "B2GP-PLYP-D3(BJ)": 3.54, "CCSD(T)": 3.52}, {"member": "e⁻ + AlMe2(SiH3) → AlMe(SiH3) + CH3⁻ (X = SiH3, silyl)", "ωB97M-V": 3.48, "PBE0-D3(BJ)": 3.37, "r²SCAN-D4": 3.3, "B2GP-PLYP-D3(BJ)": 3.41, "CCSD(T)": 3.4}, {"member": "e⁻ + AlMe2(SiMe3) → AlMe(SiMe3) + CH3⁻ (X = SiMe3, trimethylsilyl)", "ωB97M-V": 3.45, "PBE0-D3(BJ)": 3.34, "r²SCAN-D4": 3.27, "B2GP-PLYP-D3(BJ)": 3.38, "CCSD(T)": 3.37}, {"member": "e⁻ + AlMe2(SiCl3) → AlMe(SiCl3) + CH3⁻ (X = SiCl3, trichlorosilyl)", "ωB97M-V": 3.5, "PBE0-D3(BJ)": 3.4, "r²SCAN-D4": 3.33, "B2GP-PLYP-D3(BJ)": 3.43, "CCSD(T)": 3.43}, {"member": "e⁻ + AlMe2(GeH3) → AlMe(GeH3) + CH3⁻ (X = GeH3, germyl)", "ωB97M-V": 3.49, "PBE0-D3(BJ)": 3.38, "r²SCAN-D4": 3.31, "B2GP-PLYP-D3(BJ)": 3.42, "CCSD(T)": 3.41}, {"member": "e⁻ + AlMe2F → AlMeF + CH3⁻ (X = F)", "ωB97M-V": 3.6, "PBE0-D3(BJ)": 3.49, "r²SCAN-D4": 3.41, "B2GP-PLYP-D3(BJ)": 3.53, "CCSD(T)": 3.51}, {"member": "e⁻ + AlMe2Cl → AlMeCl + CH3⁻ (X = Cl)", "ωB97M-V": 3.58, "PBE0-D3(BJ)": 3.47, "r²SCAN-D4": 3.39, "B2GP-PLYP-D3(BJ)": 3.51, "CCSD(T)": 3.49}, {"member": "e⁻ + AlMe2Br → AlMeBr + CH3⁻ (X = Br)", "ωB97M-V": 3.55, "PBE0-D3(BJ)": 3.44, "r²SCAN-D4": 3.36, "B2GP-PLYP-D3(BJ)": 3.48, "CCSD(T)": 3.47}, {"member": "e⁻ + AlMe2I → AlMeI + CH3⁻ (X = I)", "ωB97M-V": 3.52, "PBE0-D3(BJ)": 3.41, "r²SCAN-D4": 3.33, "B2GP-PLYP-D3(BJ)": 3.44, "CCSD(T)": 3.43}, {"member": "e⁻ + AlMe2(NCO) → AlMe(NCO) + CH3⁻ (X = NCO, isocyanato)", "ωB97M-V": 3.63, "PBE0-D3(BJ)": 3.5, "r²SCAN-D4": 3.42, "B2GP-PLYP-D3(BJ)": 3.55, "CCSD(T)": 3.53}, {"member": "e⁻ + AlMe2(NH2) → AlMe(NH2) + CH3⁻ (X = NH2, amido)", "ωB97M-V": 3.64, "PBE0-D3(BJ)": 3.5, "r²SCAN-D4": 3.42, "B2GP-PLYP-D3(BJ)": 3.55, "CCSD(T)": 3.52}, {"member": "e⁻ + AlMe2(NHMe) → AlMe(NHMe) + CH3⁻ (X = NHMe, methylamido)", "ωB97M-V": 3.63, "PBE0-D3(BJ)": 3.49, "r²SCAN-D4": 3.41, "B2GP-PLYP-D3(BJ)": 3.53, "CCSD(T)": 3.51}, {"member": "e⁻ + AlMe2(NHtBu) → AlMe(NHtBu) + CH3⁻ (X = NHtBu, tert-butylamido)", "ωB97M-V": 3.63, "PBE0-D3(BJ)": 3.46, "r²SCAN-D4": 3.38, "B2GP-PLYP-D3(BJ)": 3.51, "CCSD(T)": 3.5}, {"member": "e⁻ + AlMe2(NMe2) → AlMe(NMe2) + CH3⁻ (X = NMe2, dimethylamido)", "ωB97M-V": 3.65, "PBE0-D3(BJ)": 3.49, "r²SCAN-D4": 3.41, "B2GP-PLYP-D3(BJ)": 3.54, "CCSD(T)": 3.51}, {"member": "e⁻ + AlMe2(NEtMe) → AlMe(NEtMe) + CH3⁻ (X = NEtMe, ethylmethylamido)", "ωB97M-V": 3.65, "PBE0-D3(BJ)": 3.49, "r²SCAN-D4": 3.41, "B2GP-PLYP-D3(BJ)": 3.54, "CCSD(T)": 3.52}, {"member": "e⁻ + AlMe2(NEt2) → AlMe(NEt2) + CH3⁻ (X = NEt2, diethylamido)", "ωB97M-V": 3.65, "PBE0-D3(BJ)": 3.5, "r²SCAN-D4": 3.41, "B2GP-PLYP-D3(BJ)": 3.55, "CCSD(T)": 3.52}, {"member": "e⁻ + AlMe2(NiPr2) → AlMe(NiPr2) + CH3⁻ (X = NiPr2, diisopropylamido)", "ωB97M-V": 3.64, "PBE0-D3(BJ)": 3.47, "r²SCAN-D4": 3.38, "B2GP-PLYP-D3(BJ)": 3.53}, {"member": "e⁻ + AlMe2(NC4H8) → AlMe(NC4H8) + CH3⁻ (X = NC4H8, pyrrolidino)", "ωB97M-V": 3.65, "PBE0-D3(BJ)": 3.5, "r²SCAN-D4": 3.41, "B2GP-PLYP-D3(BJ)": 3.54, "CCSD(T)": 3.52}, {"member": "e⁻ + AlMe2(NSi2H6) → AlMe(NSi2H6) + CH3⁻ (X = NSi2H6, disilylamido)", "ωB97M-V": 3.62, "PBE0-D3(BJ)": 3.5, "r²SCAN-D4": 3.4, "B2GP-PLYP-D3(BJ)": 3.54, "CCSD(T)": 3.5}, {"member": "e⁻ + AlMe2(hmds) → AlMe(hmds) + CH3⁻ (X = hmds, bis(trimethylsilyl)amido)", "ωB97M-V": 3.66, "PBE0-D3(BJ)": 3.54, "r²SCAN-D4": 3.44, "B2GP-PLYP-D3(BJ)": 3.58}, {"member": "e⁻ + AlMe2(OH) → AlMe(OH) + CH3⁻ (X = OH, hydroxo)", "ωB97M-V": 3.57, "PBE0-D3(BJ)": 3.44, "r²SCAN-D4": 3.36, "B2GP-PLYP-D3(BJ)": 3.49, "CCSD(T)": 3.47}, {"member": "e⁻ + AlMe2(OMe) → AlMe(OMe) + CH3⁻ (X = OMe, methoxo)", "ωB97M-V": 3.57, "PBE0-D3(BJ)": 3.44, "r²SCAN-D4": 3.37, "B2GP-PLYP-D3(BJ)": 3.48, "CCSD(T)": 3.47}, {"member": "e⁻ + AlMe2(OEt) → AlMe(OEt) + CH3⁻ (X = OEt, ethoxo)", "ωB97M-V": 3.57, "PBE0-D3(BJ)": 3.44, "r²SCAN-D4": 3.37, "B2GP-PLYP-D3(BJ)": 3.49, "CCSD(T)": 3.47}, {"member": "e⁻ + AlMe2(OiPr) → AlMe(OiPr) + CH3⁻ (X = OiPr, isopropoxo)", "ωB97M-V": 3.58, "PBE0-D3(BJ)": 3.45, "r²SCAN-D4": 3.37, "B2GP-PLYP-D3(BJ)": 3.5, "CCSD(T)": 3.49}, {"member": "e⁻ + AlMe2(OtBu) → AlMe(OtBu) + CH3⁻ (X = OtBu, tert-butoxo)", "ωB97M-V": 3.58, "PBE0-D3(BJ)": 3.44, "r²SCAN-D4": 3.36, "B2GP-PLYP-D3(BJ)": 3.49, "CCSD(T)": 3.48}, {"member": "e⁻ + AlMe2(OCH2CF3) → AlMe(OCH2CF3) + CH3⁻ (X = OCH2CF3, 2,2,2-trifluoroethoxo)", "ωB97M-V": 3.62, "PBE0-D3(BJ)": 3.48, "r²SCAN-D4": 3.41, "B2GP-PLYP-D3(BJ)": 3.53, "CCSD(T)": 3.51}, {"member": "e⁻ + AlMe2(OPh) → AlMe(OPh) + CH3⁻ (X = OPh, phenoxo)", "ωB97M-V": 3.61, "PBE0-D3(BJ)": 3.48, "r²SCAN-D4": 3.4, "B2GP-PLYP-D3(BJ)": 3.52, "CCSD(T)": 3.51}, {"member": "e⁻ + AlMe2(OSiH3) → AlMe(OSiH3) + CH3⁻ (X = OSiH3, siloxo)", "ωB97M-V": 3.57, "PBE0-D3(BJ)": 3.45, "r²SCAN-D4": 3.38, "B2GP-PLYP-D3(BJ)": 3.49, "CCSD(T)": 3.48}, {"member": "e⁻ + AlMe2(OSiMe3) → AlMe(OSiMe3) + CH3⁻ (X = OSiMe3, trimethylsiloxo)", "ωB97M-V": 3.58, "PBE0-D3(BJ)": 3.46, "r²SCAN-D4": 3.38, "B2GP-PLYP-D3(BJ)": 3.5, "CCSD(T)": 3.49}, {"member": "e⁻ + AlMe2(SH) → AlMe(SH) + CH3⁻ (X = SH, sulfanyl)", "ωB97M-V": 3.56, "PBE0-D3(BJ)": 3.43, "r²SCAN-D4": 3.36, "B2GP-PLYP-D3(BJ)": 3.48, "CCSD(T)": 3.47}, {"member": "e⁻ + AlMe2(SMe) → AlMe(SMe) + CH3⁻ (X = SMe, methanethiolato)", "ωB97M-V": 3.55, "PBE0-D3(BJ)": 3.41, "r²SCAN-D4": 3.34, "B2GP-PLYP-D3(BJ)": 3.45, "CCSD(T)": 3.45}, {"member": "e⁻ + AlMe2(StBu) → AlMe(StBu) + CH3⁻ (X = StBu, tert-butanethiolato)", "ωB97M-V": 3.54, "PBE0-D3(BJ)": 3.38, "r²SCAN-D4": 3.31, "B2GP-PLYP-D3(BJ)": 3.44, "CCSD(T)": 3.44}, {"member": "e⁻ + AlMe2(O2CH) → AlMe(O2CH) + CH3⁻ (X = O2CH, formato)", "ωB97M-V": 3.77, "PBE0-D3(BJ)": 3.63, "r²SCAN-D4": 3.55, "B2GP-PLYP-D3(BJ)": 3.68, "CCSD(T)": 3.65}, {"member": "e⁻ + AlMe2(OAc) → AlMe(OAc) + CH3⁻ (X = OAc, acetato)", "ωB97M-V": 3.77, "PBE0-D3(BJ)": 3.62, "r²SCAN-D4": 3.55, "B2GP-PLYP-D3(BJ)": 3.68, "CCSD(T)": 3.65}, {"member": "e⁻ + AlMe2(acac) → AlMe(acac) + CH3⁻ (X = acac, acetylacetonato)", "ωB97M-V": 3.84, "PBE0-D3(BJ)": 3.68, "r²SCAN-D4": 3.61, "B2GP-PLYP-D3(BJ)": 3.74, "CCSD(T)": 3.7}, {"member": "e⁻ + AlMe2(hfac) → AlMe(hfac) + CH3⁻ (X = hfac, hexafluoroacetylacetonato)", "ωB97M-V": 2.56, "PBE0-D3(BJ)": 2.58, "r²SCAN-D4": 2.52, "B2GP-PLYP-D3(BJ)": 2.65}, {"member": "e⁻ + AlMe2(Me-amd) → AlMe(Me-amd) + CH3⁻ (X = Me-amd, N,N'-dimethylacetamidinato)", "ωB97M-V": 3.73, "PBE0-D3(BJ)": 3.57, "r²SCAN-D4": 3.48, "B2GP-PLYP-D3(BJ)": 3.64, "CCSD(T)": 3.59}, {"member": "e⁻ + AlMe2(iPr-amd) → AlMe(iPr-amd) + CH3⁻ (X = iPr-amd, N,N'-diisopropylacetamidinato)", "ωB97M-V": 3.76, "PBE0-D3(BJ)": 3.6, "r²SCAN-D4": 3.51, "B2GP-PLYP-D3(BJ)": 3.67}, {"member": "e⁻ + AlMe2(dmae) → AlMe(dmae) + CH3⁻ (X = dmae, 2-dimethylaminoethoxo)", "ωB97M-V": 3.79, "PBE0-D3(BJ)": 3.62, "r²SCAN-D4": 3.54, "B2GP-PLYP-D3(BJ)": 3.69, "CCSD(T)": 3.64}, {"member": "e⁻ + AlMe2(dmp) → AlMe(dmp) + CH3⁻ (X = dmp, 3-dimethylaminopropyl)", "ωB97M-V": 3.75, "PBE0-D3(BJ)": 3.57, "r²SCAN-D4": 3.49, "B2GP-PLYP-D3(BJ)": 3.65, "CCSD(T)": 3.6}], "agreement": {"margin": 0.05, "all methods": {"on_each_member's_sign": {"agree": 58, "disagree": 0}, "on_each_pair's_order": {"agree": 823, "disagree": 0, "too_close_to_tell": 830}}, "PBE0-D3(BJ) against ωB97M-V": {"on_each_member's_sign": {"agree": 58, "disagree": 0}, "on_each_pair's_order": {"agree": 903, "disagree": 0, "too_close_to_tell": 750}, "mean_difference": -0.133, "mean_absolute_difference_as_percent_of_the_mean_size": 3.7, "mean_absolute_difference_in_changes_between_members_as_percent_of_their_mean_size": 19.3}, "r²SCAN-D4 against ωB97M-V": {"on_each_member's_sign": {"agree": 58, "disagree": 0}, "on_each_pair's_order": {"agree": 853, "disagree": 0, "too_close_to_tell": 800}, "mean_difference": -0.21, "mean_absolute_difference_as_percent_of_the_mean_size": 5.9, "mean_absolute_difference_in_changes_between_members_as_percent_of_their_mean_size": 22.6}, "B2GP-PLYP-D3(BJ) against ωB97M-V": {"on_each_member's_sign": {"agree": 58, "disagree": 0}, "on_each_pair's_order": {"agree": 930, "disagree": 0, "too_close_to_tell": 723}, "mean_difference": -0.0829, "mean_absolute_difference_as_percent_of_the_mean_size": 2.4, "mean_absolute_difference_in_changes_between_members_as_percent_of_their_mean_size": 15.5}, "CCSD(T) against ωB97M-V": {"on_each_member's_sign": {"agree": 53, "disagree": 0}, "on_each_pair's_order": {"agree": 657, "disagree": 0, "too_close_to_tell": 721}, "mean_difference": -0.106, "mean_absolute_difference_as_percent_of_the_mean_size": 2.9, "mean_absolute_difference_in_changes_between_members_as_percent_of_their_mean_size": 20.6}}}, {"quantity": "the threshold at 0 K of dissociative ionisation, in eV", "methods_and_checks": ["A threshold is the least energy that an electron has to bring for the parts at rest, with no barrier or resonance calculated, and a negative one means that the step gives out energy. Single points in PySCF, in a triple-zeta basis with diffuse functions (quadruple zeta for CCSD(T)), on ωB97X-D3(BJ) structures, with a shared spin–orbit shift and, unless the value is vertical, zero-point energy. A member may never have been made. Each ion has the lowest form that any start reached. Other isomers weren't searched for, and may lie lower. The check that follows covers only the members that are marked as within it. On 16 measured thresholds of dissociative ionisation (of halomethanes, three hydrides and three carbonyls), ωB97M-V is off by a mean of 0.25 eV (2.1%), which passes the limit of 3% that was set beforehand, as do its trends."], "members": [{"member": "e⁻ + Al(MeCp)Me2 → Al(MeCp)Me⁺ + CH3 + 2 e⁻ (X = MeCp, methylcyclopentadienyl)", "ωB97M-V": 8.21, "PBE0-D3(BJ)": 8.11, "r²SCAN-D4": 8.04, "B2GP-PLYP-D3(BJ)": 8.13, "CCSD(T)": 8.26}, {"member": "e⁻ + Al(EtCp)Me2 → Al(EtCp)Me⁺ + CH3 + 2 e⁻ (X = EtCp, ethylcyclopentadienyl)", "ωB97M-V": 8.17, "PBE0-D3(BJ)": 8.06, "r²SCAN-D4": 7.99, "B2GP-PLYP-D3(BJ)": 8.08, "CCSD(T)": 8.22}, {"member": "e⁻ + Al(C5Me5)Me2 → Al(C5Me5)Me⁺ + CH3 + 2 e⁻ (X = C5Me5, pentamethylcyclopentadienyl)", "ωB97M-V": 7.88, "PBE0-D3(BJ)": 7.74, "r²SCAN-D4": 7.68, "B2GP-PLYP-D3(BJ)": 7.77}, {"member": "e⁻ + AlHMe2 → AlHMe⁺ + CH3 + 2 e⁻ (X = H)", "ωB97M-V": 10.07, "PBE0-D3(BJ)": 10.05, "r²SCAN-D4": 9.99, "B2GP-PLYP-D3(BJ)": 10.0, "CCSD(T)": 10.12}, {"member": "e⁻ + AlMe3 → AlMe2⁺ + CH3 + 2 e⁻ (X = Me)", "ωB97M-V": 9.62, "PBE0-D3(BJ)": 9.58, "r²SCAN-D4": 9.51, "B2GP-PLYP-D3(BJ)": 9.55, "CCSD(T)": 9.71}, {"member": "e⁻ + AlMe2Et → AlMeEt⁺ + CH3 + 2 e⁻ (X = Et)", "ωB97M-V": 9.57, "PBE0-D3(BJ)": 9.5, "r²SCAN-D4": 9.45, "B2GP-PLYP-D3(BJ)": 9.47, "CCSD(T)": 9.64}, {"member": "e⁻ + AlMe2(nPr) → AlMe(nPr)⁺ + CH3 + 2 e⁻ (X = nPr, propyl)", "ωB97M-V": 9.37, "PBE0-D3(BJ)": 9.29, "r²SCAN-D4": 9.22, "B2GP-PLYP-D3(BJ)": 9.35, "CCSD(T)": 9.48}, {"member": "e⁻ + AlMe2(iPr) → AlMe(iPr)⁺ + CH3 + 2 e⁻ (X = iPr, isopropyl)", "ωB97M-V": 9.52, "PBE0-D3(BJ)": 9.44, "r²SCAN-D4": 9.39, "B2GP-PLYP-D3(BJ)": 9.43, "CCSD(T)": 9.59}, {"member": "e⁻ + AlMe2(nBu) → AlMe(nBu)⁺ + CH3 + 2 e⁻ (X = nBu, butyl)", "ωB97M-V": 9.14, "PBE0-D3(BJ)": 9.05, "r²SCAN-D4": 8.97, "B2GP-PLYP-D3(BJ)": 9.09, "CCSD(T)": 9.22}, {"member": "e⁻ + AlMe2(iBu) → AlMe(iBu)⁺ + CH3 + 2 e⁻ (X = iBu, isobutyl)", "ωB97M-V": 9.26, "PBE0-D3(BJ)": 9.18, "r²SCAN-D4": 9.11, "B2GP-PLYP-D3(BJ)": 9.24, "CCSD(T)": 9.38}, {"member": "e⁻ + AlMe2(tBu) → AlMe(tBu)⁺ + CH3 + 2 e⁻ (X = tBu, tert-butyl)", "ωB97M-V": 9.48, "PBE0-D3(BJ)": 9.39, "r²SCAN-D4": 9.34, "B2GP-PLYP-D3(BJ)": 9.38, "CCSD(T)": 9.54}, {"member": "e⁻ + AlMe2(CH2tBu) → AlMe(CH2tBu)⁺ + CH3 + 2 e⁻ (X = CH2tBu, neopentyl)", "ωB97M-V": 9.2, "PBE0-D3(BJ)": 9.1, "r²SCAN-D4": 9.03, "B2GP-PLYP-D3(BJ)": 9.17, "CCSD(T)": 9.31}, {"member": "e⁻ + AlMe2(CH2SiMe3) → AlMe(CH2SiMe3)⁺ (rearranged) + CH3 + 2 e⁻ (X = CH2SiMe3, trimethylsilylmethyl)", "note": "AlMe(CH2SiMe3)⁺ has 1 new Al–Si contact at a bonding distance (2.64 Å) and 1 new Al–C contact at a bonding distance (2.20 Å). So this value isn't comparable with an intact ion's.", "ωB97M-V": 9.16, "PBE0-D3(BJ)": 9.05, "r²SCAN-D4": 8.96, "B2GP-PLYP-D3(BJ)": 9.13, "CCSD(T)": 9.27}, {"member": "e⁻ + AlMe2(CH2Ph) → AlMe(CH2Ph)⁺ (rearranged) + CH3 + 2 e⁻ (X = CH2Ph, benzyl)", "note": "AlMe(CH2Ph)⁺ has 2 new Al–C contacts at a bonding distance (2.19, 2.24 Å). So this value isn't comparable with an intact ion's.", "ωB97M-V": 9.24, "PBE0-D3(BJ)": 9.16, "r²SCAN-D4": 9.06, "B2GP-PLYP-D3(BJ)": 9.21, "CCSD(T)": 9.33}, {"member": "e⁻ + AlMe2(CF3) → AlMe(CF3)⁺ (rearranged) + CH3 + 2 e⁻ (X = CF3, trifluoromethyl)", "note": "AlMe(CF3)⁺ has 1 stretched or broken F–C bond (2.84 Å) and 1 new Al–F contact at a bonding distance (1.63 Å). So this value isn't comparable with an intact ion's.", "ωB97M-V": 9.38, "PBE0-D3(BJ)": 9.46, "r²SCAN-D4": 9.26, "B2GP-PLYP-D3(BJ)": 9.26, "CCSD(T)": 9.33}, {"member": "e⁻ + AlMe2(vinyl) → AlMe(vinyl)⁺ + CH3 + 2 e⁻ (X = vinyl, vinyl)", "ωB97M-V": 9.72, "PBE0-D3(BJ)": 9.66, "r²SCAN-D4": 9.6, "B2GP-PLYP-D3(BJ)": 9.63, "CCSD(T)": 9.8}, {"member": "e⁻ + AlMe2Ph → AlMePh⁺ + CH3 + 2 e⁻ (X = Ph)", "ωB97M-V": 9.62, "PBE0-D3(BJ)": 9.53, "r²SCAN-D4": 9.46, "B2GP-PLYP-D3(BJ)": 9.51, "CCSD(T)": 9.68}, {"member": "e⁻ + AlMe2(SiH3) → AlMe(SiH3)⁺ + CH3 + 2 e⁻ (X = SiH3, silyl)", "ωB97M-V": 9.59, "PBE0-D3(BJ)": 9.57, "r²SCAN-D4": 9.51, "B2GP-PLYP-D3(BJ)": 9.5, "CCSD(T)": 9.66}, {"member": "e⁻ + AlMe2(SiMe3) → AlMe(SiMe3)⁺ + CH3 + 2 e⁻ (X = SiMe3, trimethylsilyl)", "ωB97M-V": 9.02, "PBE0-D3(BJ)": 8.97, "r²SCAN-D4": 8.91, "B2GP-PLYP-D3(BJ)": 8.95, "CCSD(T)": 9.13}, {"member": "e⁻ + AlMe2(SiCl3) → AlMe(SiCl3)⁺ + CH3 + 2 e⁻ (X = SiCl3, trichlorosilyl)", "ωB97M-V": 10.1, "PBE0-D3(BJ)": 10.03, "r²SCAN-D4": 9.95, "B2GP-PLYP-D3(BJ)": 9.99, "CCSD(T)": 10.14}, {"member": "e⁻ + AlMe2(GeH3) → AlMe(GeH3)⁺ + CH3 + 2 e⁻ (X = GeH3, germyl)", "ωB97M-V": 9.64, "PBE0-D3(BJ)": 9.59, "r²SCAN-D4": 9.55, "B2GP-PLYP-D3(BJ)": 9.54, "CCSD(T)": 9.7}, {"member": "e⁻ + AlMe2Cl → AlMeCl⁺ + CH3 + 2 e⁻ (X = Cl)", "ωB97M-V": 10.45, "PBE0-D3(BJ)": 10.42, "r²SCAN-D4": 10.32, "B2GP-PLYP-D3(BJ)": 10.37, "CCSD(T)": 10.49}, {"member": "e⁻ + AlMe2Br → AlMeBr⁺ + CH3 + 2 e⁻ (X = Br)", "ωB97M-V": 10.34, "PBE0-D3(BJ)": 10.29, "r²SCAN-D4": 10.19, "B2GP-PLYP-D3(BJ)": 10.24, "CCSD(T)": 10.38}, {"member": "e⁻ + AlMe2I → AlMeI⁺ + CH3 + 2 e⁻ (X = I)", "ωB97M-V": 10.18, "PBE0-D3(BJ)": 10.11, "r²SCAN-D4": 10.01, "B2GP-PLYP-D3(BJ)": 10.04, "CCSD(T)": 10.18}, {"member": "e⁻ + AlMe2(NCO) → AlMe(NCO)⁺ + CH3 + 2 e⁻ (X = NCO, isocyanato)", "ωB97M-V": 10.36, "PBE0-D3(BJ)": 10.33, "r²SCAN-D4": 10.25, "B2GP-PLYP-D3(BJ)": 10.29, "CCSD(T)": 10.42}, {"member": "e⁻ + AlMe2(NH2) → AlMe(NH2)⁺ + CH3 + 2 e⁻ (X = NH2, amido)", "ωB97M-V": 9.93, "PBE0-D3(BJ)": 9.89, "r²SCAN-D4": 9.82, "B2GP-PLYP-D3(BJ)": 9.86, "CCSD(T)": 9.99}, {"member": "e⁻ + AlMe2(NHMe) → AlMe(NHMe)⁺ + CH3 + 2 e⁻ (X = NHMe, methylamido)", "ωB97M-V": 9.85, "PBE0-D3(BJ)": 9.8, "r²SCAN-D4": 9.73, "B2GP-PLYP-D3(BJ)": 9.75, "CCSD(T)": 9.9}, {"member": "e⁻ + AlMe2(NHtBu) → AlMe(NHtBu)⁺ + CH3 + 2 e⁻ (X = NHtBu, tert-butylamido)", "ωB97M-V": 9.36, "PBE0-D3(BJ)": 9.25, "r²SCAN-D4": 9.18, "B2GP-PLYP-D3(BJ)": 9.32, "CCSD(T)": 9.45}, {"member": "e⁻ + AlMe2(NMe2) → AlMe(NMe2)⁺ + CH3 + 2 e⁻ (X = NMe2, dimethylamido)", "ωB97M-V": 9.8, "PBE0-D3(BJ)": 9.74, "r²SCAN-D4": 9.67, "B2GP-PLYP-D3(BJ)": 9.69, "CCSD(T)": 9.83}, {"member": "e⁻ + AlMe2(NEtMe) → AlMe(NEtMe)⁺ + CH3 + 2 e⁻ (X = NEtMe, ethylmethylamido)", "ωB97M-V": 9.42, "PBE0-D3(BJ)": 9.33, "r²SCAN-D4": 9.24, "B2GP-PLYP-D3(BJ)": 9.38, "CCSD(T)": 9.5}, {"member": "e⁻ + AlMe2(NEt2) → AlMe(NEt2)⁺ + CH3 + 2 e⁻ (X = NEt2, diethylamido)", "ωB97M-V": 9.26, "PBE0-D3(BJ)": 9.17, "r²SCAN-D4": 9.09, "B2GP-PLYP-D3(BJ)": 9.23, "CCSD(T)": 9.36}, {"member": "e⁻ + AlMe2(NiPr2) → AlMe(NiPr2)⁺ + CH3 + 2 e⁻ (X = NiPr2, diisopropylamido)", "ωB97M-V": 9.02, "PBE0-D3(BJ)": 8.91, "r²SCAN-D4": 8.83, "B2GP-PLYP-D3(BJ)": 8.97}, {"member": "e⁻ + AlMe2(NC4H8) → AlMe(NC4H8)⁺ + CH3 + 2 e⁻ (X = NC4H8, pyrrolidino)", "ωB97M-V": 9.69, "PBE0-D3(BJ)": 9.62, "r²SCAN-D4": 9.54, "B2GP-PLYP-D3(BJ)": 9.57, "CCSD(T)": 9.73}, {"member": "e⁻ + AlMe2(NSi2H6) → AlMe(NSi2H6)⁺ (rearranged) + CH3 + 2 e⁻ (X = NSi2H6, disilylamido)", "note": "AlMe(NSi2H6)⁺ has 1 new Al–Si contact at a bonding distance (2.51 Å). So this value isn't comparable with an intact ion's.", "ωB97M-V": 9.68, "PBE0-D3(BJ)": 9.58, "r²SCAN-D4": 9.5, "B2GP-PLYP-D3(BJ)": 9.58, "CCSD(T)": 9.7}, {"member": "e⁻ + AlMe2(hmds) → AlMe(hmds)⁺ (rearranged) + CH3 + 2 e⁻ (X = hmds, bis(trimethylsilyl)amido)", "note": "AlMe(hmds)⁺ has 1 new Al–Si contact at a bonding distance (2.53 Å) and 1 new Al–C contact at a bonding distance (2.15 Å). So this value isn't comparable with an intact ion's.", "ωB97M-V": 8.92, "PBE0-D3(BJ)": 8.79, "r²SCAN-D4": 8.69, "B2GP-PLYP-D3(BJ)": 8.87}, {"member": "e⁻ + AlMe2(OH) → AlMe(OH)⁺ + CH3 + 2 e⁻ (X = OH, hydroxo)", "ωB97M-V": 10.07, "PBE0-D3(BJ)": 10.05, "r²SCAN-D4": 9.97, "B2GP-PLYP-D3(BJ)": 10.0, "CCSD(T)": 10.12}, {"member": "e⁻ + AlMe2(OMe) → AlMe(OMe)⁺ + CH3 + 2 e⁻ (X = OMe, methoxo)", "ωB97M-V": 9.87, "PBE0-D3(BJ)": 9.85, "r²SCAN-D4": 9.77, "B2GP-PLYP-D3(BJ)": 9.76, "CCSD(T)": 9.91}, {"member": "e⁻ + AlMe2(OEt) → AlMe(OEt)⁺ + CH3 + 2 e⁻ (X = OEt, ethoxo)", "ωB97M-V": 9.81, "PBE0-D3(BJ)": 9.77, "r²SCAN-D4": 9.69, "B2GP-PLYP-D3(BJ)": 9.7, "CCSD(T)": 9.84}, {"member": "e⁻ + AlMe2(OiPr) → AlMe(OiPr)⁺ + CH3 + 2 e⁻ (X = OiPr, isopropoxo)", "ωB97M-V": 9.77, "PBE0-D3(BJ)": 9.72, "r²SCAN-D4": 9.64, "B2GP-PLYP-D3(BJ)": 9.65, "CCSD(T)": 9.8}, {"member": "e⁻ + AlMe2(OtBu) → AlMe(OtBu)⁺ + CH3 + 2 e⁻ (X = OtBu, tert-butoxo)", "ωB97M-V": 9.7, "PBE0-D3(BJ)": 9.64, "r²SCAN-D4": 9.55, "B2GP-PLYP-D3(BJ)": 9.57, "CCSD(T)": 9.73}, {"member": "e⁻ + AlMe2(OCH2CF3) → AlMe(OCH2CF3)⁺ (rearranged) + CH3 + 2 e⁻ (X = OCH2CF3, 2,2,2-trifluoroethoxo)", "note": "AlMe(OCH2CF3)⁺ has 1 new Al–F contact at a bonding distance (1.85 Å). So this value isn't comparable with an intact ion's.", "ωB97M-V": 9.59, "PBE0-D3(BJ)": 9.58, "r²SCAN-D4": 9.38, "B2GP-PLYP-D3(BJ)": 9.54, "CCSD(T)": 9.65}, {"member": "e⁻ + AlMe2(OPh) → AlMe(OPh)⁺ (rearranged) + CH3 + 2 e⁻ (X = OPh, phenoxo)", "note": "AlMe(OPh)⁺ has 2 new Al–C contacts at a bonding distance (2.11, 2.16 Å). So this value isn't comparable with an intact ion's.", "ωB97M-V": 9.86, "PBE0-D3(BJ)": 9.74, "r²SCAN-D4": 9.63, "B2GP-PLYP-D3(BJ)": 9.84, "CCSD(T)": 9.94}, {"member": "e⁻ + AlMe2(OSiH3) → AlMe(OSiH3)⁺ + CH3 + 2 e⁻ (X = OSiH3, siloxo)", "ωB97M-V": 10.04, "PBE0-D3(BJ)": 10.01, "r²SCAN-D4": 9.95, "B2GP-PLYP-D3(BJ)": 9.93, "CCSD(T)": 10.07}, {"member": "e⁻ + AlMe2(OSiMe3) → AlMe(OSiMe3)⁺ (rearranged) + CH3 + 2 e⁻ (X = OSiMe3, trimethylsiloxo)", "note": "AlMe(OSiMe3)⁺ has 1 new Al–Si contact at a bonding distance (2.50 Å) and 1 new Al–C contact at a bonding distance (2.12 Å). So this value isn't comparable with an intact ion's.", "ωB97M-V": 9.66, "PBE0-D3(BJ)": 9.54, "r²SCAN-D4": 9.45, "B2GP-PLYP-D3(BJ)": 9.66, "CCSD(T)": 9.79}, {"member": "e⁻ + AlMe2(SH) → AlMe(SH)⁺ + CH3 + 2 e⁻ (X = SH, sulfanyl)", "ωB97M-V": 10.16, "PBE0-D3(BJ)": 10.12, "r²SCAN-D4": 10.04, "B2GP-PLYP-D3(BJ)": 10.08, "CCSD(T)": 10.22}, {"member": "e⁻ + AlMe2(SMe) → AlMe(SMe)⁺ + CH3 + 2 e⁻ (X = SMe, methanethiolato)", "ωB97M-V": 9.96, "PBE0-D3(BJ)": 9.9, "r²SCAN-D4": 9.82, "B2GP-PLYP-D3(BJ)": 9.86, "CCSD(T)": 10.02}, {"member": "e⁻ + AlMe2(StBu) → AlMe(StBu)⁺ + CH3 + 2 e⁻ (X = StBu, tert-butanethiolato)", "ωB97M-V": 9.44, "PBE0-D3(BJ)": 9.35, "r²SCAN-D4": 9.26, "B2GP-PLYP-D3(BJ)": 9.41, "CCSD(T)": 9.54}, {"member": "e⁻ + AlMe2(O2CH) → AlMe(O2CH)⁺ + CH3 + 2 e⁻ (X = O2CH, formato)", "ωB97M-V": 9.97, "PBE0-D3(BJ)": 9.94, "r²SCAN-D4": 9.87, "B2GP-PLYP-D3(BJ)": 9.91, "CCSD(T)": 10.02}, {"member": "e⁻ + AlMe2(OAc) → AlMe(OAc)⁺ + CH3 + 2 e⁻ (X = OAc, acetato)", "ωB97M-V": 9.63, "PBE0-D3(BJ)": 9.58, "r²SCAN-D4": 9.5, "B2GP-PLYP-D3(BJ)": 9.57, "CCSD(T)": 9.7}, {"member": "e⁻ + AlMe2(acac) → AlMe(acac)⁺ + CH3 + 2 e⁻ (X = acac, acetylacetonato)", "ωB97M-V": 8.62, "PBE0-D3(BJ)": 8.57, "r²SCAN-D4": 8.48, "B2GP-PLYP-D3(BJ)": 8.54, "CCSD(T)": 8.67}, {"member": "e⁻ + AlMe2(hfac) → AlMe(hfac)⁺ + CH3 + 2 e⁻ (X = hfac, hexafluoroacetylacetonato)", "ωB97M-V": 9.55, "PBE0-D3(BJ)": 9.5, "r²SCAN-D4": 9.41, "B2GP-PLYP-D3(BJ)": 9.48}, {"member": "e⁻ + AlMe2(Me-amd) → AlMe(Me-amd)⁺ + CH3 + 2 e⁻ (X = Me-amd, N,N'-dimethylacetamidinato)", "ωB97M-V": 8.53, "PBE0-D3(BJ)": 8.48, "r²SCAN-D4": 8.41, "B2GP-PLYP-D3(BJ)": 8.45, "CCSD(T)": 8.58}, {"member": "e⁻ + AlMe2(iPr-amd) → AlMe(iPr-amd)⁺ + CH3 + 2 e⁻ (X = iPr-amd, N,N'-diisopropylacetamidinato)", "ωB97M-V": 8.43, "PBE0-D3(BJ)": 8.36, "r²SCAN-D4": 8.3, "B2GP-PLYP-D3(BJ)": 8.34}, {"member": "e⁻ + AlMe2(dmae) → AlMe(dmae)⁺ + CH3 + 2 e⁻ (X = dmae, 2-dimethylaminoethoxo)", "ωB97M-V": 8.57, "PBE0-D3(BJ)": 8.49, "r²SCAN-D4": 8.41, "B2GP-PLYP-D3(BJ)": 8.45, "CCSD(T)": 8.6}, {"member": "e⁻ + AlMe2(dmp) → AlMe(dmp)⁺ + CH3 + 2 e⁻ (X = dmp, 3-dimethylaminopropyl)", "ωB97M-V": 8.32, "PBE0-D3(BJ)": 8.22, "r²SCAN-D4": 8.15, "B2GP-PLYP-D3(BJ)": 8.21, "CCSD(T)": 8.37}], "agreement": {"margin": 0.05, "all methods": {"on_each_member's_sign": {"agree": 55, "disagree": 0}, "on_each_pair's_order": {"agree": 1344, "disagree": 14, "too_close_to_tell": 127}}, "PBE0-D3(BJ) against ωB97M-V": {"on_each_member's_sign": {"agree": 55, "disagree": 0}, "on_each_pair's_order": {"agree": 1382, "disagree": 2, "too_close_to_tell": 101}, "mean_difference": -0.0658, "mean_absolute_difference_as_percent_of_the_mean_size": 0.7, "mean_absolute_difference_in_changes_between_members_as_percent_of_their_mean_size": 6.3}, "r²SCAN-D4 against ωB97M-V": {"on_each_member's_sign": {"agree": 55, "disagree": 0}, "on_each_pair's_order": {"agree": 1376, "disagree": 1, "too_close_to_tell": 108}, "mean_difference": -0.146, "mean_absolute_difference_as_percent_of_the_mean_size": 1.5, "mean_absolute_difference_in_changes_between_members_as_percent_of_their_mean_size": 6.5}, "B2GP-PLYP-D3(BJ) against ωB97M-V": {"on_each_member's_sign": {"agree": 55, "disagree": 0}, "on_each_pair's_order": {"agree": 1380, "disagree": 0, "too_close_to_tell": 105}, "mean_difference": -0.0778, "mean_absolute_difference_as_percent_of_the_mean_size": 0.8, "mean_absolute_difference_in_changes_between_members_as_percent_of_their_mean_size": 5.9}, "CCSD(T) against ωB97M-V": {"on_each_member's_sign": {"agree": 50, "disagree": 0}, "on_each_pair's_order": {"agree": 1123, "disagree": 0, "too_close_to_tell": 102}, "mean_difference": 0.0608, "mean_absolute_difference_as_percent_of_the_mean_size": 0.7, "mean_absolute_difference_in_changes_between_members_as_percent_of_their_mean_size": 6.0}}}, {"quantity": "the threshold at 0 K of dissociative attachment, with the electron on what remains, in eV", "methods_and_checks": ["A threshold is the least energy that an electron has to bring for the parts at rest, with no barrier or resonance calculated, and a negative one means that the step gives out energy. Single points in PySCF, in a triple-zeta basis with diffuse functions (quadruple zeta for CCSD(T)), on ωB97X-D3(BJ) structures, with a shared spin–orbit shift and, unless the value is vertical, zero-point energy. A member may never have been made. Each ion has the lowest form that any start reached. Other isomers weren't searched for, and may lie lower. Thresholds of attachment aren't checked against measurements."], "members": [{"member": "e⁻ + Al(MeCp)Me2 → Al(MeCp)Me⁻ (rearranged) + CH3 (X = MeCp, methylcyclopentadienyl)", "note": "Al(MeCp)Me⁻ has 3 stretched or broken Al–C bonds (2.95, 3.02, 3.25 Å). So this value isn't comparable with an intact ion's.", "ωB97M-V": 2.31, "PBE0-D3(BJ)": 2.25, "r²SCAN-D4": 2.2, "B2GP-PLYP-D3(BJ)": 2.19, "CCSD(T)": 2.18}, {"member": "e⁻ + Al(EtCp)Me2 → Al(EtCp)Me⁻ (rearranged) + CH3 (X = EtCp, ethylcyclopentadienyl)", "note": "Al(EtCp)Me⁻ has 3 stretched or broken Al–C bonds (2.97, 3.04, 3.28 Å). So this value isn't comparable with an intact ion's.", "ωB97M-V": 2.29, "PBE0-D3(BJ)": 2.24, "r²SCAN-D4": 2.18, "B2GP-PLYP-D3(BJ)": 2.17, "CCSD(T)": 2.16}, {"member": "e⁻ + Al(C5Me5)Me2 → Al(C5Me5)Me⁻ (rearranged) + CH3 (X = C5Me5, pentamethylcyclopentadienyl)", "note": "Al(C5Me5)Me⁻ has 3 stretched or broken Al–C bonds (2.80, 2.90, 3.03 Å). So this value isn't comparable with an intact ion's.", "ωB97M-V": 2.47, "PBE0-D3(BJ)": 2.41, "r²SCAN-D4": 2.35, "B2GP-PLYP-D3(BJ)": 2.36}, {"member": "e⁻ + AlHMe2 → AlHMe⁻ + CH3 (X = H)", "ωB97M-V": 2.65, "PBE0-D3(BJ)": 2.55, "r²SCAN-D4": 2.47, "B2GP-PLYP-D3(BJ)": 2.64, "CCSD(T)": 2.53}, {"member": "e⁻ + AlMe3 → AlMe2⁻ + CH3 (X = Me)", "ωB97M-V": 2.7, "PBE0-D3(BJ)": 2.61, "r²SCAN-D4": 2.53, "B2GP-PLYP-D3(BJ)": 2.64, "CCSD(T)": 2.55}, {"member": "e⁻ + AlMe2Et → AlMeEt⁻ + CH3 (X = Et)", "ωB97M-V": 2.64, "PBE0-D3(BJ)": 2.54, "r²SCAN-D4": 2.46, "B2GP-PLYP-D3(BJ)": 2.58, "CCSD(T)": 2.49}, {"member": "e⁻ + AlMe2(nPr) → AlMe(nPr)⁻ + CH3 (X = nPr, propyl)", "ωB97M-V": 2.63, "PBE0-D3(BJ)": 2.53, "r²SCAN-D4": 2.44, "B2GP-PLYP-D3(BJ)": 2.57, "CCSD(T)": 2.48}, {"member": "e⁻ + AlMe2(iPr) → AlMe(iPr)⁻ + CH3 (X = iPr, isopropyl)", "ωB97M-V": 2.6, "PBE0-D3(BJ)": 2.51, "r²SCAN-D4": 2.42, "B2GP-PLYP-D3(BJ)": 2.55, "CCSD(T)": 2.45}, {"member": "e⁻ + AlMe2(nBu) → AlMe(nBu)⁻ + CH3 (X = nBu, butyl)", "ωB97M-V": 2.66, "PBE0-D3(BJ)": 2.56, "r²SCAN-D4": 2.47, "B2GP-PLYP-D3(BJ)": 2.58, "CCSD(T)": 2.49}, {"member": "e⁻ + AlMe2(iBu) → AlMe(iBu)⁻ + CH3 (X = iBu, isobutyl)", "ωB97M-V": 2.61, "PBE0-D3(BJ)": 2.51, "r²SCAN-D4": 2.42, "B2GP-PLYP-D3(BJ)": 2.55, "CCSD(T)": 2.46}, {"member": "e⁻ + AlMe2(tBu) → AlMe(tBu)⁻ + CH3 (X = tBu, tert-butyl)", "ωB97M-V": 2.53, "PBE0-D3(BJ)": 2.44, "r²SCAN-D4": 2.34, "B2GP-PLYP-D3(BJ)": 2.47, "CCSD(T)": 2.37}, {"member": "e⁻ + AlMe2(CH2tBu) → AlMe(CH2tBu)⁻ + CH3 (X = CH2tBu, neopentyl)", "ωB97M-V": 2.6, "PBE0-D3(BJ)": 2.49, "r²SCAN-D4": 2.4, "B2GP-PLYP-D3(BJ)": 2.54, "CCSD(T)": 2.44}, {"member": "e⁻ + AlMe2(CH2SiMe3) → AlMe(CH2SiMe3)⁻ + CH3 (X = CH2SiMe3, trimethylsilylmethyl)", "ωB97M-V": 2.57, "PBE0-D3(BJ)": 2.48, "r²SCAN-D4": 2.4, "B2GP-PLYP-D3(BJ)": 2.5, "CCSD(T)": 2.39}, {"member": "e⁻ + AlMe2(CH2Ph) → AlMe(CH2Ph)⁻ + CH3 (X = CH2Ph, benzyl)", "ωB97M-V": 2.39, "PBE0-D3(BJ)": 2.27, "r²SCAN-D4": 2.17, "B2GP-PLYP-D3(BJ)": 2.32, "CCSD(T)": 2.24}, {"member": "e⁻ + AlMe2(CF3) → AlMe(CF3)⁻ + CH3 (X = CF3, trifluoromethyl)", "ωB97M-V": 1.88, "PBE0-D3(BJ)": 1.85, "r²SCAN-D4": 1.76, "B2GP-PLYP-D3(BJ)": 1.85, "CCSD(T)": 1.76}, {"member": "e⁻ + AlMe2(vinyl) → AlMe(vinyl)⁻ + CH3 (X = vinyl, vinyl)", "ωB97M-V": 2.59, "PBE0-D3(BJ)": 2.5, "r²SCAN-D4": 2.43, "B2GP-PLYP-D3(BJ)": 2.54, "CCSD(T)": 2.47}, {"member": "e⁻ + AlMe2Ph → AlMePh⁻ + CH3 (X = Ph)", "ωB97M-V": 2.5, "PBE0-D3(BJ)": 2.42, "r²SCAN-D4": 2.34, "B2GP-PLYP-D3(BJ)": 2.45, "CCSD(T)": 2.35}, {"member": "e⁻ + AlMe2(SiH3) → AlMe(SiH3)⁻ + CH3 (X = SiH3, silyl)", "ωB97M-V": 2.11, "PBE0-D3(BJ)": 2.05, "r²SCAN-D4": 1.98, "B2GP-PLYP-D3(BJ)": 2.11, "CCSD(T)": 2.03}, {"member": "e⁻ + AlMe2(SiMe3) → AlMe(SiMe3)⁻ + CH3 (X = SiMe3, trimethylsilyl)", "ωB97M-V": 2.37, "PBE0-D3(BJ)": 2.32, "r²SCAN-D4": 2.24, "B2GP-PLYP-D3(BJ)": 2.35, "CCSD(T)": 2.24}, {"member": "e⁻ + AlMe2(SiCl3) → AlMe(SiCl3)⁻ + CH3 (X = SiCl3, trichlorosilyl)", "ωB97M-V": 1.31, "PBE0-D3(BJ)": 1.3, "r²SCAN-D4": 1.24, "B2GP-PLYP-D3(BJ)": 1.33, "CCSD(T)": 1.28}, {"member": "e⁻ + AlMe2(GeH3) → AlMe(GeH3)⁻ + CH3 (X = GeH3, germyl)", "ωB97M-V": 1.99, "PBE0-D3(BJ)": 1.94, "r²SCAN-D4": 1.86, "B2GP-PLYP-D3(BJ)": 1.99, "CCSD(T)": 1.92}, {"member": "e⁻ + AlMe2Cl → AlMeCl⁻ + CH3 (X = Cl)", "ωB97M-V": 2.04, "PBE0-D3(BJ)": 1.98, "r²SCAN-D4": 1.94, "B2GP-PLYP-D3(BJ)": 2.02, "CCSD(T)": 1.96}, {"member": "e⁻ + AlMe2Br → AlMeBr⁻ + CH3 (X = Br)", "ωB97M-V": 1.9, "PBE0-D3(BJ)": 1.84, "r²SCAN-D4": 1.81, "B2GP-PLYP-D3(BJ)": 1.88, "CCSD(T)": 1.82}, {"member": "e⁻ + AlMe2I → AlMeI⁻ + CH3 (X = I)", "ωB97M-V": 1.71, "PBE0-D3(BJ)": 1.66, "r²SCAN-D4": 1.63, "B2GP-PLYP-D3(BJ)": 1.7, "CCSD(T)": 1.63}, {"member": "e⁻ + AlMe2(NCO) → AlMe(NCO)⁻ + CH3 (X = NCO, isocyanato)", "ωB97M-V": 2.06, "PBE0-D3(BJ)": 1.99, "r²SCAN-D4": 1.94, "B2GP-PLYP-D3(BJ)": 2.01, "CCSD(T)": 1.92}, {"member": "e⁻ + AlMe2(NH2) → AlMe(NH2)⁻ + CH3 (X = NH2, amido)", "ωB97M-V": 2.7, "PBE0-D3(BJ)": 2.6, "r²SCAN-D4": 2.53, "B2GP-PLYP-D3(BJ)": 2.65, "CCSD(T)": 2.57}, {"member": "e⁻ + AlMe2(NHMe) → AlMe(NHMe)⁻ + CH3 (X = NHMe, methylamido)", "ωB97M-V": 2.65, "PBE0-D3(BJ)": 2.54, "r²SCAN-D4": 2.46, "B2GP-PLYP-D3(BJ)": 2.6, "CCSD(T)": 2.53}, {"member": "e⁻ + AlMe2(NHtBu) → AlMe(NHtBu)⁻ + CH3 (X = NHtBu, tert-butylamido)", "ωB97M-V": 2.62, "PBE0-D3(BJ)": 2.51, "r²SCAN-D4": 2.43, "B2GP-PLYP-D3(BJ)": 2.58, "CCSD(T)": 2.49}, {"member": "e⁻ + AlMe2(NMe2) → AlMe(NMe2)⁻ + CH3 (X = NMe2, dimethylamido)", "ωB97M-V": 2.62, "PBE0-D3(BJ)": 2.52, "r²SCAN-D4": 2.43, "B2GP-PLYP-D3(BJ)": 2.59, "CCSD(T)": 2.5}, {"member": "e⁻ + AlMe2(NEtMe) → AlMe(NEtMe)⁻ + CH3 (X = NEtMe, ethylmethylamido)", "ωB97M-V": 2.62, "PBE0-D3(BJ)": 2.51, "r²SCAN-D4": 2.43, "B2GP-PLYP-D3(BJ)": 2.58, "CCSD(T)": 2.49}, {"member": "e⁻ + AlMe2(NEt2) → AlMe(NEt2)⁻ + CH3 (X = NEt2, diethylamido)", "ωB97M-V": 2.6, "PBE0-D3(BJ)": 2.5, "r²SCAN-D4": 2.41, "B2GP-PLYP-D3(BJ)": 2.56, "CCSD(T)": 2.47}, {"member": "e⁻ + AlMe2(NiPr2) → AlMe(NiPr2)⁻ + CH3 (X = NiPr2, diisopropylamido)", "ωB97M-V": 2.63, "PBE0-D3(BJ)": 2.53, "r²SCAN-D4": 2.44, "B2GP-PLYP-D3(BJ)": 2.59}, {"member": "e⁻ + AlMe2(NC4H8) → AlMe(NC4H8)⁻ + CH3 (X = NC4H8, pyrrolidino)", "ωB97M-V": 2.6, "PBE0-D3(BJ)": 2.5, "r²SCAN-D4": 2.4, "B2GP-PLYP-D3(BJ)": 2.55, "CCSD(T)": 2.47}, {"member": "e⁻ + AlMe2(NSi2H6) → AlMe(NSi2H6)⁻ + CH3 (X = NSi2H6, disilylamido)", "ωB97M-V": 2.16, "PBE0-D3(BJ)": 2.08, "r²SCAN-D4": 2.0, "B2GP-PLYP-D3(BJ)": 2.15, "CCSD(T)": 2.04}, {"member": "e⁻ + AlMe2(hmds) → AlMe(hmds)⁻ + CH3 (X = hmds, bis(trimethylsilyl)amido)", "ωB97M-V": 2.46, "PBE0-D3(BJ)": 2.43, "r²SCAN-D4": 2.34, "B2GP-PLYP-D3(BJ)": 2.44}, {"member": "e⁻ + AlMe2(OH) → AlMe(OH)⁻ + CH3 (X = OH, hydroxo)", "ωB97M-V": 2.52, "PBE0-D3(BJ)": 2.42, "r²SCAN-D4": 2.35, "B2GP-PLYP-D3(BJ)": 2.48, "CCSD(T)": 2.4}, {"member": "e⁻ + AlMe2(OMe) → AlMe(OMe)⁻ + CH3 (X = OMe, methoxo)", "ωB97M-V": 2.47, "PBE0-D3(BJ)": 2.37, "r²SCAN-D4": 2.3, "B2GP-PLYP-D3(BJ)": 2.43, "CCSD(T)": 2.36}, {"member": "e⁻ + AlMe2(OEt) → AlMe(OEt)⁻ + CH3 (X = OEt, ethoxo)", "ωB97M-V": 2.45, "PBE0-D3(BJ)": 2.36, "r²SCAN-D4": 2.28, "B2GP-PLYP-D3(BJ)": 2.42, "CCSD(T)": 2.34}, {"member": "e⁻ + AlMe2(OiPr) → AlMe(OiPr)⁻ + CH3 (X = OiPr, isopropoxo)", "ωB97M-V": 2.44, "PBE0-D3(BJ)": 2.34, "r²SCAN-D4": 2.26, "B2GP-PLYP-D3(BJ)": 2.41, "CCSD(T)": 2.32}, {"member": "e⁻ + AlMe2(OtBu) → AlMe(OtBu)⁻ + CH3 (X = OtBu, tert-butoxo)", "ωB97M-V": 2.51, "PBE0-D3(BJ)": 2.41, "r²SCAN-D4": 2.33, "B2GP-PLYP-D3(BJ)": 2.48, "CCSD(T)": 2.39}, {"member": "e⁻ + AlMe2(OCH2CF3) → AlMe(OCH2CF3)⁻ + CH3 (X = OCH2CF3, 2,2,2-trifluoroethoxo)", "ωB97M-V": 2.14, "PBE0-D3(BJ)": 2.05, "r²SCAN-D4": 1.99, "B2GP-PLYP-D3(BJ)": 2.1, "CCSD(T)": 2.03}, {"member": "e⁻ + AlMe2(OPh) → AlMe(OPh)⁻ + CH3 (X = OPh, phenoxo)", "ωB97M-V": 2.15, "PBE0-D3(BJ)": 2.05, "r²SCAN-D4": 1.97, "B2GP-PLYP-D3(BJ)": 2.1, "CCSD(T)": 2.03}, {"member": "e⁻ + AlMe2(OSiH3) → AlMe(OSiH3)⁻ + CH3 (X = OSiH3, siloxo)", "ωB97M-V": 2.3, "PBE0-D3(BJ)": 2.23, "r²SCAN-D4": 2.16, "B2GP-PLYP-D3(BJ)": 2.28, "CCSD(T)": 2.2}, {"member": "e⁻ + AlMe2(OSiMe3) → AlMe(OSiMe3)⁻ + CH3 (X = OSiMe3, trimethylsiloxo)", "ωB97M-V": 2.42, "PBE0-D3(BJ)": 2.35, "r²SCAN-D4": 2.28, "B2GP-PLYP-D3(BJ)": 2.39, "CCSD(T)": 2.29}, {"member": "e⁻ + AlMe2(SH) → AlMe(SH)⁻ + CH3 (X = SH, sulfanyl)", "ωB97M-V": 2.12, "PBE0-D3(BJ)": 2.05, "r²SCAN-D4": 1.99, "B2GP-PLYP-D3(BJ)": 2.09, "CCSD(T)": 2.03}, {"member": "e⁻ + AlMe2(SMe) → AlMe(SMe)⁻ + CH3 (X = SMe, methanethiolato)", "ωB97M-V": 2.13, "PBE0-D3(BJ)": 2.05, "r²SCAN-D4": 1.99, "B2GP-PLYP-D3(BJ)": 2.08, "CCSD(T)": 2.03}, {"member": "e⁻ + AlMe2(StBu) → AlMe(StBu)⁻ + CH3 (X = StBu, tert-butanethiolato)", "ωB97M-V": 2.1, "PBE0-D3(BJ)": 2.02, "r²SCAN-D4": 1.95, "B2GP-PLYP-D3(BJ)": 2.06, "CCSD(T)": 1.99}, {"member": "e⁻ + AlMe2(O2CH) → AlMe(O2CH)⁻ (rearranged) + CH3 (X = O2CH, formato)", "note": "AlMe(O2CH)⁻ has 1 stretched or broken Al–O bond (3.99 Å). So this value isn't comparable with an intact ion's.", "ωB97M-V": 2.61, "PBE0-D3(BJ)": 2.52, "r²SCAN-D4": 2.51, "B2GP-PLYP-D3(BJ)": 2.54, "CCSD(T)": 2.52}, {"member": "e⁻ + AlMe2(OAc) → AlMe(OAc)⁻ + CH3 (X = OAc, acetato)", "ωB97M-V": 2.85, "PBE0-D3(BJ)": 2.77, "r²SCAN-D4": 2.71, "B2GP-PLYP-D3(BJ)": 2.82, "CCSD(T)": 2.76}, {"member": "e⁻ + AlMe2(acac) → AlMe(acac)⁻ + CH3 (X = acac, acetylacetonato)", "note": "The singlet of AlMe(acac)⁻ lies too close to its triplet to be sure of its spin.", "ωB97M-V": 3.15, "PBE0-D3(BJ)": 2.78, "r²SCAN-D4": 2.59, "B2GP-PLYP-D3(BJ)": 3.0, "CCSD(T)": 2.9}, {"member": "e⁻ + AlMe2(hfac) → AlMe(hfac)⁻ + CH3 (X = hfac, hexafluoroacetylacetonato)", "note": "The methods disagree on the spin of AlMe(hfac)⁻: the triplet is lower in r²SCAN-D4, by up to 0.03 eV. The relaxed AlMe(hfac)⁻ is taken as the singlet in every method.", "ωB97M-V": 1.18, "PBE0-D3(BJ)": 1.19, "r²SCAN-D4": 1.03, "B2GP-PLYP-D3(BJ)": 1.12}, {"member": "e⁻ + AlMe2(Me-amd) → AlMe(Me-amd)⁻ + CH3 (X = Me-amd, N,N'-dimethylacetamidinato)", "ωB97M-V": 3.34, "PBE0-D3(BJ)": 3.22, "r²SCAN-D4": 3.09, "B2GP-PLYP-D3(BJ)": 3.29, "CCSD(T)": 3.21}, {"member": "e⁻ + AlMe2(iPr-amd) → AlMe(iPr-amd)⁻ + CH3 (X = iPr-amd, N,N'-diisopropylacetamidinato)", "ωB97M-V": 3.33, "PBE0-D3(BJ)": 3.22, "r²SCAN-D4": 3.08, "B2GP-PLYP-D3(BJ)": 3.3}, {"member": "e⁻ + AlMe2(dmae) → AlMe(dmae)⁻ + CH3 (X = dmae, 2-dimethylaminoethoxo)", "ωB97M-V": 3.39, "PBE0-D3(BJ)": 3.29, "r²SCAN-D4": 3.19, "B2GP-PLYP-D3(BJ)": 3.38, "CCSD(T)": 3.3}, {"member": "e⁻ + AlMe2(dmp) → AlMe(dmp)⁻ + CH3 (X = dmp, 3-dimethylaminopropyl)", "ωB97M-V": 3.5, "PBE0-D3(BJ)": 3.39, "r²SCAN-D4": 3.28, "B2GP-PLYP-D3(BJ)": 3.47, "CCSD(T)": 3.37}], "agreement": {"margin": 0.05, "all methods": {"on_each_member's_sign": {"agree": 55, "disagree": 0}, "on_each_pair's_order": {"agree": 1228, "disagree": 2, "too_close_to_tell": 255}}, "PBE0-D3(BJ) against ωB97M-V": {"on_each_member's_sign": {"agree": 55, "disagree": 0}, "on_each_pair's_order": {"agree": 1269, "disagree": 0, "too_close_to_tell": 216}, "mean_difference": -0.0878, "mean_absolute_difference_as_percent_of_the_mean_size": 3.6, "mean_absolute_difference_in_changes_between_members_as_percent_of_their_mean_size": 8.3}, "r²SCAN-D4 against ωB97M-V": {"on_each_member's_sign": {"agree": 55, "disagree": 0}, "on_each_pair's_order": {"agree": 1251, "disagree": 1, "too_close_to_tell": 233}, "mean_difference": -0.168, "mean_absolute_difference_as_percent_of_the_mean_size": 6.9, "mean_absolute_difference_in_changes_between_members_as_percent_of_their_mean_size": 12.5}, "B2GP-PLYP-D3(BJ) against ωB97M-V": {"on_each_member's_sign": {"agree": 55, "disagree": 0}, "on_each_pair's_order": {"agree": 1268, "disagree": 0, "too_close_to_tell": 217}, "mean_difference": -0.0445, "mean_absolute_difference_as_percent_of_the_mean_size": 1.8, "mean_absolute_difference_in_changes_between_members_as_percent_of_their_mean_size": 6.9}, "CCSD(T) against ωB97M-V": {"on_each_member's_sign": {"agree": 50, "disagree": 0}, "on_each_pair's_order": {"agree": 1034, "disagree": 0, "too_close_to_tell": 191}, "mean_difference": -0.123, "mean_absolute_difference_as_percent_of_the_mean_size": 5.0, "mean_absolute_difference_in_changes_between_members_as_percent_of_their_mean_size": 8.3}}}]}